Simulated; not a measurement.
{"formula": "Na3LaNp2Te6", "space_group": "C2/m", "property": "Mössbauer parameters", "of": {"nucleus": "237Np"}, "method": {"name": "r²SCAN+rVV10", "program": "dft", "known_error": "In our tests its isomer shifts missed 6 measured ones by 6 mm/s on average, of a range of 92."}, "notes": ["The parameters are for atoms at rest. They are calculated with harder PAW data than usual. Velocities are for the γ ray of 59.54 keV. The coupling is eQVzz, for the ground level's tabulated quadrupole moment Q of +3886 mb (Stone, IAEA, INDC(NDS)-0833, 2021).", "The isomer shift is against NpAl₂, from the density at the nucleus by a straight line that is fitted to the measured shifts of 6 sites. So few sites, of which only one is in a metal, make the known error itself unsure. The one of Np(VI) was missed by 16 mm/s when it was left out of the fit. We haven't compared this nucleus's calculated couplings with measured ones.", "Spin–orbit coupling is left out, which can move the gradients at and beside Np and Te. In our tests it moved some heavy elements' by next to nothing, and Bi's in Bi₂Se₃ by over half.", "The gradients are those of the magnetic state, whose order, uneven filling of the orbitals or slight distortion can give a site a gradient or an asymmetry that the structure's symmetry forbids.", "The remaining notes are on the crystal's structure and ground state.", "A partly filled 5f shell has several states in r²SCAN, and a calculation can end in one that is up to 0.1 eV per atom above the lowest, with another gap and another ranking of the magnetic orders.", "The ground state's moments on neptunium are the spins alone, without the orbital moments that spin–orbit coupling brings. The real moments on neptunium, and their order, may be quite different, or they may vanish.", "Spin–orbit coupling, which is left out, splits the 5f bands of neptunium, and may change the band gap markedly.", "With moments on an open 5f shell, the gap in r²SCAN+rVV10 was typically one to two thirds of HSE06's in our tests, both without spin–orbit coupling, which may narrow them.", "r²SCAN+rVV10 can choose the wrong magnetic order, or give one to a crystal that really has none."], "caution": "The crystal's structure or ground state is in some doubt; see the notes after the results.", "structure": {"cell": {"a": 7.873, "b": 13.666, "c": 7.857, "beta": 109.6}, "sites": [["Na", "2a", 0, 0, 0], ["Na", "4g", 0, 0.3347, 0], ["La", "2d", 0, 0.5, 0.5], ["Np", "4h", 0, 0.1668, 0.5], ["Te", "4i", 0.2421, 0, 0.7431], ["Te", "8j", 0.2498, 0.169, 0.257]], "relaxed_in": "r²SCAN+rVV10", "starting_structure": "a calculated one from the Alexandria database"}, "values": {"sites": {"Np": {"isomer_shift_mm_per_s": 24, "quadrupole_coupling_mm_per_s": null}}}, "ground_state": {"method": "r²SCAN+rVV10", "program": "dft", "energy_above_hull_meV_per_atom": 0, "magnetic_order": "ferromagnetic", "kind_of_order_is_decided_in_this_method": false}, "notes_on_the_results": {"notes": ["At Np the calculation gives a quadrupole coupling eQVzz of +8.04 mm/s, from Vzz = +4.11 at 54° to its shortest bond (to Te) and η = 0.02, with Vzz in 10²¹ V/m².", "No quadrupole coupling is given as a value, since the f shell may be partly filled, and this calculation can't be relied on for which of its orbitals are filled.", "No hyperfine field is given, since at Np it usually comes mostly from the 5f electrons' orbital moment, which needs spin–orbit coupling.", "The remaining notes are on the crystal's structure and ground state.", "The magnetic order is undecided, since the lowest states are too close to rank with confidence.", "The gap depends on the order: in r²SCAN+rVV10 and on the same k-points, another state, with opposed spins and no net moment, has a gap that is 0.25 eV wider.", "The magnetic order is in doubt, since the runs that ranked the orders may have filled the orbitals differently."]}, "run_times": {"this_property": ["r²SCAN+rVV10 single point with electric field gradients (12 atoms, 144 k-points, spin-polarised, 800 eV cutoff): 6.0 min on 16 vCPUs (Intel Xeon)."]}}